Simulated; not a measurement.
{"formula": "PtGeTe", "space_group": "Pmn2_1", "property": "plasma frequency and Fermi velocity", "method": {"name": "r²SCAN", "program": "The DFT code and BoltzTraP2 26.3.1", "known_error": "In our tests on 28 metals, its plasma frequencies missed the measured ones by 13% in the median and were mostly too high, most of all in the magnets Fe and FeSn, at 1.7 and 2.6 times the measured."}, "notes": ["BoltzTraP2 interpolated the bands from 672 irreducible k-points. The sums over the Fermi surface are at 300 K, without spin–orbit coupling. The plasma frequency is Drude's, unscreened. All electrons are taken to have one mean free path λ, which isn't calculated. Correlations that make electrons heavier are left out."], "structure": {"cell": {"a": 3.958, "b": 5.205, "c": 6.297}, "sites": [["Pt", "2a", 0, 0.2257, 0], ["Ge", "2a", 0, 0.0303, 0.3623], ["Te", "2a", 0, 0.4487, 0.6171]], "relaxed_in": "r²SCAN", "starting_structure": "a calculated one from the Alexandria database"}, "values": {"plasma_frequency_eV": 2.14, "rms_fermi_velocity_1e5_m_per_s": 5.8, "resistivity_times_mean_free_path_1e-16_ohm_m2": 65.6, "lowest_plasma_frequency_eV": 1.78, "highest_plasma_frequency_eV": 2.48, "resistivity_times_mean_free_path_along_best_axis_1e-16_ohm_m2": 49.6, "resistivity_times_mean_free_path_along_worst_axis_1e-16_ohm_m2": 94.0}, "ground_state": {"method": "r²SCAN", "program": "dft", "energy_above_hull_meV_per_atom": 45, "magnetic_order": "none"}, "notes_on_the_results": {"notes": ["The plasma frequency is 2.48 eV along a, 2.10 along c and 1.78 along b, with a root mean square of 2.14. On their own k-mesh, these sums have 0.11 states per eV and atom at the Fermi level.", "The resistivity times λ is 49.6 × 10⁻¹⁶ Ω m² along a, 67.0 along c and 94.0 along b, with a harmonic mean of 65.6.", "The remaining notes are on the crystal's structure and ground state.", "The crystal lies 45 meV per atom above another structure of this formula, one built by analogy with a form of PtSiTe, in space group Pbca."]}, "run_times": {"this_property": ["r²SCAN single point with band energies (6 atoms, 350 k-points, bands at 112 k-points): 29 s on 4 vCPUs (Intel Xeon).", "r²SCAN single point with band energies, 4 runs (6 atoms, 350 k-points): from 15 s (bands at 320 k-points) to 27 s (bands at 672 k-points) on 16 vCPUs (Intel Xeon), summing to 82 s.", "BoltzTraP2, band interpolation and Boltzmann transport, 3 runs (6 atoms): from 4 s (4 bands, 112 irreducible k-points) to 4 s (5 bands, 672 irreducible k-points) on 4 vCPUs (AMD EPYC), summing to 12 s.", "Together these used 25 vCPU-minutes."]}}